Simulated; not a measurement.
{"formula": "C3H5N4NaO6", "space_group": "P2_1/c", "property": "band gap", "method": {"name": "HSE06, without phonons or spin–orbit coupling, but for the values that name the coupling", "program": "dft", "known_error": "In our tests on crystals other than halides to which it gave 4 to 6 eV, HSE06 missed 14 measured band gaps by 0.4 eV on average, nearly always too narrow, and 28 edges of absorption by as much, either way."}, "notes": ["The nitrate ion also absorbs light near 4.1 eV, by an excitation within the ion, which a band gap leaves out (in water at 303 nm: Holliman et al., 2017, Sci. Rep. 7, 11105).", "HSE06's band edges were sought on its k-mesh, at points where the ground state's bands lie at or near their edges, and where its own levels pointed to a narrower gap. So a place that symmetry doesn't fix is usually taken from those bands, and is only rough.", "Coordinates of k are in the reciprocal axes of the conventional cell."], "structure": {"cell": {"a": 3.484, "b": 24.56, "c": 8.661, "beta": 94.59}, "sites": [["Na", "4e", 0.0049, 0.1985, 0.3069], ["C", "4e", -0.0038, 0.1199, 0.7462], ["C", "4e", 0.0607, 0.0317, 0.7925], ["C", "4e", 0.217, 0.0591, 0.9189], ["O", "4e", 0.1219, 0.7389, 0.932], ["O", "4e", 0.1433, 0.1016, 0.2472], ["O", "4e", 0.4648, 0.6883, 0.4103], ["O", "4e", 0.4962, 0.7328, 0.6281], ["O", "4e", 0.4823, 0.0514, 0.4134], ["O", "4e", 0.4975, 0.1397, 0.4345], ["N", "4e", 0.0747, 0.5704, 0.8125], ["N", "4e", 0.1729, 0.1136, 0.8873], ["N", "4e", 0.3617, 0.728, 0.4904], ["N", "4e", 0.3744, 0.0974, 0.3642], ["H", "4e", 0.0318, 0.5111, 0.2675], ["H", "4e", 0.0776, 0.658, 0.8104], ["H", "4e", 0.2253, 0.5627, 0.9187], ["H", "4e", 0.2768, 0.1444, 0.9607], ["H", "4e", 0.35, 0.0454, 0.0282]], "relaxed_in": "r²SCAN+rVV10", "starting_structure": "a measured one from the Crystallography Open Database"}, "values": {"band_gap_eV": 4.64, "gap_type": "indirect", "valence_top_at": "Γ", "conduction_bottom_at": "near k = (0.28, 0, 0.11)", "least_direct_gap_eV": 4.69, "least_direct_gap_at": "Γ", "band_gap_with_spin_orbit_eV": 4.64}, "ground_state": {"method": "r²SCAN+rVV10", "program": "dft", "energy_above_hull_meV_per_atom": 520, "band_gap_eV": 3.67, "magnetic_order": "none"}, "notes_on_the_results": {"notes": ["Spin–orbit coupling doesn't change the gap in r²SCAN on this structure, and so is taken not to change HSE06's.", "The remaining notes are on the crystal's structure and ground state.", "Its volume ends 6% smaller than in the measured structure from which it began. The calculation leaves out thermal and zero-point expansion."]}, "run_times": {"this_property": ["HSE06 single point with band energies (76 atoms, 12 k-points, bands at 7 k-points): 46 s on 32 vCPUs (AMD EPYC).", "r²SCAN single point, 2 runs (76 atoms): 10 s (21 k-points) and 21 s (48 k-points) on 16 vCPUs (AMD EPYC).", "r²SCAN single point with band energies, 2 runs (76 atoms, 21 k-points): 17 s (bands at 22 k-points) and 36 s (bands at 59 k-points) on 16 vCPUs (AMD EPYC).", "r²SCAN+SOC single point with band energies (76 atoms, 21 k-points, with a search for the band edges over many further k-points): 56 s on 16 vCPUs (AMD EPYC).", "Together these used 62 vCPU-minutes.", "Of these, the runs added for a study of the band edges with spin–orbit coupling (methods run: r²SCAN, r²SCAN+SOC) used 37 vCPU-minutes.", "A calculation may also rest on runs that weren't added for it."]}}